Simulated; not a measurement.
{"formula": "Li2CaZrF8", "space_group": "I-4", "property": "spin–orbit splittings at the band edges", "method": {"name": "r²SCAN with spin–orbit coupling", "program": "dft", "known_error": "In our tests on 11 semiconductors with no atom heavier than tellurium, r²SCAN's split-off energies were typically 5% under the measured ones (in Carrier and Wei, arXiv:cond-mat/0403409), while its gaps are usually too narrow, and its spin splittings have had only one test against measurement (Sakano et al., arXiv:1205.3005)."}, "notes": ["The bands, and so the gap, were made self-consistent with spin–orbit coupling, with no atom moved.", "Coordinates of k are in the reciprocal axes of the conventional cell.", "The remaining notes are on the crystal's structure and ground state.", "The gap of a halide in r²SCAN is typically 25 to 35% too narrow, by our tests."], "values": {"r²SCAN_gap_without_the_coupling_eV": 6.95, "r²SCAN_gap_with_the_coupling_eV": 6.95, "valence_top_at": "near k = (0.11, 0.19, 1)", "conduction_bottom_at": "zone-boundary point k = (0.5, 0.5, 0.5)", "valence_spin_splitting_meV": 1, "conduction_spin_splitting_meV": 5}, "structure": {"cell": {"a": 5.098, "c": 10.529}, "sites": [["Li", "2a", 0, 0, 0], ["Li", "2c", 0, 0.5, 0.25], ["Ca", "2b", 0, 0, 0.5], ["Zr", "2d", 0, 0.5, 0.75], ["F", "8g", 0.1478, 0.2864, 0.9114], ["F", "8g", 0.1831, 0.7849, 0.321]], "relaxed_in": "r²SCAN", "starting_structure": "a calculated one, made by putting other elements into a structure from the Materials Project or the Crystallography Open Database and relaxing it with the learned potential PET-OMat"}, "ground_state": {"method": "r²SCAN", "program": "dft", "energy_above_hull_meV_per_atom": 0, "magnetic_order": "none"}, "notes_on_the_results": {"notes": ["Without the coupling, neither edge is a threefold level that lies clear of the other bands, so no split-off energy is given.", "Spins at the valence edge: the band's two branches lie within 1 meV of each other. The edge is a valley away from the k-points at which time reversal makes them meet, so it has no linear coefficient.", "Spins at the conduction edge: the band's two branches lie 4.5 meV apart. The edge is a valley away from the k-points at which time reversal makes them meet, so it has no linear coefficient."]}, "run_times": {"this_property": ["r²SCAN+SOC single point with band energies (12 atoms, 75 k-points, with a search for the band edges over many further k-points): 19 s on 16 vCPUs (AMD EPYC)."]}}